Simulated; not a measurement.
{"series": "Ru on Cd's site in different crystals", "what_changes": "the host, in order of its band gap", "about": "These values are gathered from the members' own records, and the series may have further members that aren't given here. A pair of members is compared in the methods that have both. The methods disagree on it if two put it in opposite orders, each by more than any stated margin, and it's otherwise too close to tell if one is within that margin. Signs are counted likewise. A percentage is null where the mean size is within the margin. Agreement between methods doesn't show that they're right.", "quantities": [{"quantity": "the donor level, at which it stops being positive, in eV below the conduction-band bottom", "methods_and_checks": ["Each member is one guest atom in a supercell at one k-point, corrected for the cell's size, and usually by a larger cell in r²SCAN, which in narrow gaps has four. With VASP its structures were searched for in PBEsol and relaxed in r²SCAN, with rVV10 where that is named. The hybrids HSE06 and DD-RSH-CAM, in our DFT code, start mainly from those and from each other's, and r²SCAN's levels are set against HSE06's band edges, so the three aren't independent. Spin–orbit coupling is left out. Where an element has several sites, members may be on different ones. A value that isn't settled is left out, and the members' own records have further doubts. On 104 measured levels r²SCAN was 14% of the gap off on average, which passed our mark. It missed on 3d metals on a site and in Ge. On 105 measured levels HSE06 was 13% of the gap off on average, which passed our mark. It missed on 3d metals on a site, on interstitials and in Ge. On 98 measured levels DD-RSH-CAM was 16% of the gap off on average, which passed our mark. It missed on 3d metals on a site, on interstitials, in Ge, on single acceptors, on interstitial hydrogen and on 3d metals. The tests of the method as it's run here weren't blind: the calculation, and our rules for which values count, were refined after results on those cases had been seen, though nothing was fitted to them. In earlier blind tests against measurement, all three passed our mark on hydrogen and missed it on single donors, and r²SCAN passed it on 3d metals and missed it on single acceptors. A level in the gap is never negative, so the tally of signs says nothing here."], "members": [{"member": "CdSe (P6_3mc)", "r²SCAN+rVV10": 0.69, "HSE06": 0.94, "DD-RSH-CAM": 1.39}, {"member": "CdTe (F-43m)", "r²SCAN+rVV10": 0.86, "HSE06": 1.1, "DD-RSH-CAM": 1.72}, {"member": "CdS (F-43m)", "r²SCAN": 0.75, "HSE06": 1.03, "DD-RSH-CAM": 1.78}, {"member": "CdS (P6_3mc)", "r²SCAN+rVV10": 0.95, "HSE06": 1.2, "DD-RSH-CAM": 1.92}, {"member": "Mg3CdTe4 (P-43m)", "r²SCAN+rVV10": 1.88, "HSE06": 2.16, "DD-RSH-CAM": 2.76}], "agreement": {"margin": 0.05, "all methods": {"on_each_member's_sign": {"agree": 5, "disagree": 0}, "on_each_pair's_order": {"agree": 9, "disagree": 1}}, "DD-RSH-CAM against HSE06": {"on_each_member's_sign": {"agree": 5, "disagree": 0}, "on_each_pair's_order": {"agree": 9, "disagree": 1}, "mean_difference": 0.628, "mean_absolute_difference_as_percent_of_the_mean_size": 48.8, "mean_absolute_difference_in_changes_between_members_as_percent_of_their_mean_size": 27.6}, "r²SCAN+rVV10 against HSE06": {"on_each_member's_sign": {"agree": 4, "disagree": 0}, "on_each_pair's_order": {"agree": 6, "disagree": 0}, "mean_difference": -0.255, "mean_absolute_difference_as_percent_of_the_mean_size": 18.9, "mean_absolute_difference_in_changes_between_members_as_percent_of_their_mean_size": 3.2}}}, {"quantity": "the acceptor level, at which it turns negative, in eV above the valence-band top", "methods_and_checks": ["Each member is one guest atom in a supercell at one k-point, corrected for the cell's size, and usually by a larger cell in r²SCAN, which in narrow gaps has four. With VASP its structures were searched for in PBEsol and relaxed in r²SCAN, with rVV10 where that is named. The hybrids HSE06 and DD-RSH-CAM, in our DFT code, start mainly from those and from each other's, and r²SCAN's levels are set against HSE06's band edges, so the three aren't independent. Spin–orbit coupling is left out. Where an element has several sites, members may be on different ones. A value that isn't settled is left out, and the members' own records have further doubts. On 104 measured levels r²SCAN was 14% of the gap off on average, which passed our mark. It missed on 3d metals on a site and in Ge. On 105 measured levels HSE06 was 13% of the gap off on average, which passed our mark. It missed on 3d metals on a site, on interstitials and in Ge. On 98 measured levels DD-RSH-CAM was 16% of the gap off on average, which passed our mark. It missed on 3d metals on a site, on interstitials, in Ge, on single acceptors, on interstitial hydrogen and on 3d metals. The tests of the method as it's run here weren't blind: the calculation, and our rules for which values count, were refined after results on those cases had been seen, though nothing was fitted to them. In earlier blind tests against measurement, all three passed our mark on hydrogen and missed it on single donors, and r²SCAN passed it on 3d metals and missed it on single acceptors. A level in the gap is never negative, so the tally of signs says nothing here."], "members": [{"member": "CdSe (P6_3mc)", "note": "None was found in each method."}, {"member": "CdTe (F-43m)", "r²SCAN+rVV10": 1.08, "HSE06": 0.99, "DD-RSH-CAM": 1.26}, {"member": "CdS (F-43m)", "note": "None was found in each method."}, {"member": "CdS (P6_3mc)", "note": "None was found in HSE06 and DD-RSH-CAM.", "r²SCAN+rVV10": 2.21}, {"member": "Mg3CdTe4 (P-43m)", "r²SCAN+rVV10": 1.84, "HSE06": 1.74, "DD-RSH-CAM": 2.11}], "agreement": {"margin": 0.05, "all methods": {"on_each_member's_sign": {"agree": 2, "disagree": 0}, "on_each_pair's_order": {"agree": 1, "disagree": 0}}, "HSE06 against r²SCAN+rVV10": {"on_each_member's_sign": {"agree": 2, "disagree": 0}, "on_each_pair's_order": {"agree": 1, "disagree": 0}, "mean_difference": -0.095, "mean_absolute_difference_as_percent_of_the_mean_size": 6.5, "mean_absolute_difference_in_changes_between_members_as_percent_of_their_mean_size": 1.3}, "DD-RSH-CAM against r²SCAN+rVV10": {"on_each_member's_sign": {"agree": 2, "disagree": 0}, "on_each_pair's_order": {"agree": 1, "disagree": 0}, "mean_difference": 0.225, "mean_absolute_difference_as_percent_of_the_mean_size": 15.4, "mean_absolute_difference_in_changes_between_members_as_percent_of_their_mean_size": 11.8}}}, {"quantity": "formation energy from the elements at 0 K, with the Fermi level in mid-gap, in eV", "methods_and_checks": ["The guest comes from its element at 0 K, and any atom that it replaces returns to its own, so no compound limits their chemical potentials. The Fermi level is in the middle of HSE06's gap, and each method has its own lowest charge there. The elements have r²SCAN's structures and magnetic orders in each method, but for weak moments and moves worth under 0.05 eV, and any change that r²SCAN found in a larger supercell is added in each. Unless it's noted otherwise, the r²SCAN and rev-vdW-DF2 values are VASP's, shifted by our DFT code's difference from it on single points in r²SCAN. The HSE06 value comes from the same code and supercells as its levels, with no dispersion forces. The rev-vdW-DF2 value comes from single points in VASP on r²SCAN's structures and spins, at each charge within 0.5 eV of the lowest in r²SCAN. HSE06's and rev-vdW-DF2's formation energies haven't been checked against measurements."], "members": [{"member": "CdSe (P6_3mc)", "note": "The charge in mid-gap is +1 in r²SCAN+rVV10, 0 in HSE06, +1 in rev-vdW-DF2. HSE06's value rests on elemental Ru, and a hybrid is poorly suited to a metal with partly filled d bands.", "r²SCAN+rVV10": 3.13, "HSE06": 2.51, "rev-vdW-DF2": 2.98}, {"member": "CdTe (F-43m)", "note": "The charge in mid-gap is 0 in r²SCAN+rVV10, 0 in HSE06, +1 in rev-vdW-DF2. HSE06's value rests on elemental Ru, and a hybrid is poorly suited to a metal with partly filled d bands.", "r²SCAN+rVV10": 3.12, "HSE06": 2.57, "rev-vdW-DF2": 3.06}, {"member": "CdS (F-43m)", "note": "HSE06's value rests on elemental Ru, and a hybrid is poorly suited to a metal with partly filled d bands.", "r²SCAN": 2.73, "HSE06": 2.39, "rev-vdW-DF2": 2.78}, {"member": "CdS (P6_3mc)", "note": "The charge in mid-gap is +1 in r²SCAN+rVV10, 0 in HSE06, +1 in rev-vdW-DF2. HSE06's value rests on elemental Ru, and a hybrid is poorly suited to a metal with partly filled d bands.", "r²SCAN+rVV10": 2.96, "HSE06": 2.4, "rev-vdW-DF2": 2.9}, {"member": "Mg3CdTe4 (P-43m)", "note": "HSE06's value rests on elemental Ru, and a hybrid is poorly suited to a metal with partly filled d bands.", "r²SCAN+rVV10": 3.24, "HSE06": 2.56, "rev-vdW-DF2": 3.64}], "agreement": {"margin": 0.1, "all methods": {"on_each_member's_sign": {"agree": 5, "disagree": 0}, "on_each_pair's_order": {"agree": 5, "disagree": 0, "too_close_to_tell": 5}}, "rev-vdW-DF2 against HSE06": {"on_each_member's_sign": {"agree": 5, "disagree": 0}, "on_each_pair's_order": {"agree": 5, "disagree": 0, "too_close_to_tell": 5}, "mean_difference": 0.586, "mean_absolute_difference_as_percent_of_the_mean_size": 23.6, "mean_absolute_difference_in_changes_between_members_as_percent_of_their_mean_size": 271.2}, "r²SCAN+rVV10 against HSE06": {"on_each_member's_sign": {"agree": 4, "disagree": 0}, "on_each_pair's_order": {"agree": 3, "disagree": 0, "too_close_to_tell": 3}, "mean_difference": 0.603, "mean_absolute_difference_as_percent_of_the_mean_size": 24.0, "mean_absolute_difference_in_changes_between_members_as_percent_of_their_mean_size": null}}}]}